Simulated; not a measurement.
{"material": "amorphous Al₀.₈Er₀.₂O₁.₅ on monolayer WSe₂", "family": "amorphous insulators on monolayer channels", "design": {"channel": "WSe2", "host": "Al", "guest": "Er", "share": 0.2, "nitrogen": 0}, "what": "one periodic stack of amorphous Al₀.₈Er₀.₂O₁.₅ and monolayer WSe₂, with two interfaces", "formula": "Al45Er11W12H8O88Se24", "method": "A stack is periodic, with one perfect trigonal prismatic sheet of 12 formula units between the two faces of a film of the insulator. The film was melted and quenched alone by the learned potential PET-MAD, with every mass set to 25 u, and four hydrogens on each face, which extra anions balance (two H₂O in an oxide). Restraints kept it within 21 Å, the anions apart, and each hydrogen on an anion near its face. That potential, with D3's dispersion, laid the sheet on the film and set the stack's height. Then r²SCAN+rVV10 relaxed its atoms for up to about eight steps at Γ, and r²SCAN at one other k-point lined up the sheet and the film's middle by the potentials at their atoms. The insulator's edges are medians over 6 cells of the glass alone, which PET-MAD quenched and r²SCAN relaxed. They are from PBE0 with 1/ε∞ of exact exchange, in one snapshot of PET-MAD's zero-point and 300 K vibrations. The sheet is cut from the 2H crystal, as r²SCAN+rVV10 relaxes that. Its edges are the free sheet's in HSE06, each moved as spin–orbit coupling moves r²SCAN's. The code is our DFT code, but for the crystal, the spin–orbit shifts and the glass's ε∞, which are VASP's.", "check_against_measurements": {"summary": "This method failed its check, against 20 barriers for holes by photoemission on MoS₂ and WS₂ of one or more layers. A change of insulator was 1.31 eV off (root mean square), where 0.5 was allowed and predicting no change gives 1.28. The values were 1.0 eV off, and the worst, one each of TiO₂ and ZnO, 2.5 eV. Three changes of channel on silica were 0.95 eV off, against 0.57. Six conduction edges by internal photoemission were from 0.4 eV too low to 1.4 eV too high. These figures are from before hydrogen was tethered to the anions in the melt. The channel's gap, which the barrier for electrons subtracts, is unchecked, as are the density, the permittivity and the bonds.", "properties": {}}, "known_limit": "Where our DFT code holds a lanthanide's 4f shell in the core, it uses pslibrary's PAW files with an added f projector. That projector was set by agreement with VASP, so a repeat in VASP isn't wholly independent.", "caveats": ["The barriers rest on the dipoles of the film's faces, which the potential and the assumed amount of hydrogen set, and the standard errors leave that out. The potential feels no long-range field, and nothing keeps a film unpolarised. So a stack's barriers are for the film's middle, between faces whose own can differ by 2 eV. An insulator that is grown on a sheet may meet it quite differently, and its screening of the sheet's gap isn't included.", "A stack has a gap if r²SCAN gives it over 0.3 eV at its one k-point. The others are averaged in, and the mean is unsound if they are the majority.", "The learned potential treated Er as Y. DFT has Er with its 4f shell in the core, so the edges leave out any 4f levels.", "By our own rule, a cell is partly crystallised if its cations' strongest Bragg peak is over half a perfect crystal's. Glassy ones have 0.15 to 0.4 of it, and some lie between.", "The hybrid's gaps of these glasses can miss those of real films by about 2 eV either way. Silica's is 9.9 eV against a measured 8.9 (Afanas'ev and Stesmans, 2000).", "The quick quench leaves defects in some films, such as molecules of water, or silicon with under four anions."], "this_stack": {"electron_barrier_ev": 2.22, "hole_barrier_ev": 2.839, "r2scan_gap_at_one_k_point_ev": 2.268}, "mean_of_all_stacks": {"electron_barrier_ev": 1.662, "hole_barrier_ev": 3.405, "percent_with_a_gap": 100.0}, "partly_crystallised": false, "strongest_bragg_peak_of_the_cations": 0.159, "closest_pair_across_without_hydrogen": {"atoms": "Se–Al", "angstrom": 2.78}, "hydrogens_on_no_anion": 0, "oxygens_with_two_or_more_hydrogens": 0, "quench_ps": 14.1, "structure_from_learned_potential": {"lattice_angstrom": [[11.424, 0.0, 0.0], [-5.712, 9.894, 0.0], [0.0, 0.0, 24.91]], "sites_fractional": [["W", 0.149, 0.6946, 0.0624], ["Se", 0.8172, 0.3605, 0.996], ["Se", 0.8142, 0.3603, 0.1291], ["W", 0.3163, 0.0255, 0.0602], ["Se", 0.9829, 0.693, 0.9946], ["Se", 0.9826, 0.6947, 0.1289], ["W", 0.1492, 0.1935, 0.0609], ["Se", 0.8173, 0.8621, 0.9934], ["Se", 0.8151, 0.8594, 0.1271], ["W", 0.3165, 0.5266, 0.0617], ["Se", 0.9821, 0.1943, 0.9948], ["Se", 0.9831, 0.1917, 0.1286], ["W", 0.4821, 0.8601, 0.0612], ["Se", 0.1469, 0.526, 0.9973], ["Se", 0.1504, 0.5273, 0.1291], ["W", 0.4814, 0.3595, 0.0604], ["Se", 0.1492, 0.0267, 0.9938], ["Se", 0.1507, 0.0266, 0.1269], ["W", 0.6495, 0.6963, 0.0596], ["Se", 0.3154, 0.3605, 0.9939], ["Se", 0.3161, 0.3593, 0.1276], ["W", 0.8163, 0.027, 0.0611], ["Se", 0.481, 0.6935, 0.9939], ["Se", 0.4835, 0.694, 0.1277], ["W", 0.6491, 0.1934, 0.0614], ["Se", 0.3151, 0.8582, 0.9942], ["Se", 0.3167, 0.8613, 0.1284], ["W", 0.8171, 0.5282, 0.0619], ["Se", 0.484, 0.1933, 0.9936], ["Se", 0.4808, 0.1922, 0.1266], ["W", 0.9823, 0.8596, 0.0607], ["Se", 0.6504, 0.527, 0.994], ["Se", 0.6473, 0.5304, 0.1255], ["W", 0.9818, 0.3589, 0.0631], ["Se", 0.6493, 0.0272, 0.9948], ["Se", 0.6494, 0.0265, 0.1279], ["Er", 0.3115, 0.4751, 0.4213], ["Er", 0.722, 0.3595, 0.778], ["Al", 0.2859, 0.0246, 0.4566], ["Al", 0.9405, 0.819, 0.453], ["O", 0.5018, 0.0583, 0.5863], ["O", 0.8552, 0.6492, 0.4269], ["O", 0.0145, 0.8873, 0.7349], ["O", 0.6394, 0.4065, 0.3873], ["Al", 0.5874, 0.7857, 0.3976], ["Er", 0.6609, 0.2447, 0.5465], ["Al", 0.6426, 0.7123, 0.6209], ["Al", 0.0571, 0.8878, 0.8026], ["O", 0.1875, 0.0251, 0.8331], ["O", 0.2377, 0.5434, 0.879], ["Al", 0.5934, 0.2812, 0.2601], ["O", 0.9807, 0.5431, 0.8732], ["O", 0.7464, 0.4078, 0.2882], ["O", 0.8869, 0.3241, 0.7318], ["O", 0.3145, 0.6992, 0.506], ["O", 0.4774, 0.2162, 0.313], ["O", 0.9444, 0.289, 0.8378], ["O", 0.7674, 0.6433, 0.2503], ["Er", 0.4655, 0.148, 0.6606], ["Al", 0.3245, 0.4368, 0.2984], ["Er", 0.0447, 0.0176, 0.5829], ["Al", 0.966, 0.5007, 0.514], ["Er", 0.4941, 0.9319, 0.5109], ["Al", 0.1718, 0.2282, 0.5016], ["Al", 0.3788, 0.5218, 0.6947], ["O", 0.7337, 0.0601, 0.5554], ["O", 0.5644, 0.8218, 0.6302], ["O", 0.1987, 0.4679, 0.3247], ["O", 0.2575, 0.0163, 0.6183], ["O", 0.4812, 0.9651, 0.7032], ["O", 0.8859, 0.325, 0.5138], ["Er", 0.8643, 0.8513, 0.3195], ["Al", 0.7338, 0.6844, 0.8074], ["Al", 0.3369, 0.7984, 0.3749], ["Al", 0.4404, 0.337, 0.7537], ["O", 0.0192, 0.8071, 0.5779], ["O", 0.0109, 0.0946, 0.3312], ["O", 0.6337, 0.9482, 0.3724], ["O", 0.2211, 0.0978, 0.5107], ["O", 0.9819, 0.9779, 0.2419], ["O", 0.9932, 0.3477, 0.6334], ["Al", 0.8532, 0.6823, 0.5646], ["O", 0.0849, 0.5764, 0.567], ["O", 0.8381, 0.522, 0.5484], ["Al", 0.1472, 0.3576, 0.6201], ["O", 0.0543, 0.6107, 0.4604], ["O", 0.4461, 0.1108, 0.4935], ["O", 0.2299, 0.3636, 0.6815], ["O", 0.8224, 0.7684, 0.5098], ["O", 0.9328, 0.4679, 0.3676], ["O", 0.3197, 0.1974, 0.717], ["O", 0.9327, 0.6993, 0.3321], ["Al", 0.8789, 0.5852, 0.2763], ["O", 0.1888, 0.2601, 0.5781], ["Al", 0.1802, 0.834, 0.606], ["O", 0.4112, 0.6964, 0.386], ["O", 0.3437, 0.1243, 0.3955], ["O", 0.7237, 0.2931, 0.8702], ["O", 0.5906, 0.3881, 0.7146], ["O", 0.4182, 0.9423, 0.3287], ["O", 0.5751, 0.6438, 0.5577], ["O", 0.6842, 0.9471, 0.2752], ["Er", 0.4181, 0.4259, 0.5729], ["Al", 0.7172, 0.9746, 0.6141], ["Al", 0.9305, 0.6413, 0.8395], ["O", 0.8032, 0.8797, 0.6197], ["O", 0.2046, 0.0128, 0.2954], ["O", 0.9293, 0.9307, 0.4094], ["O", 0.0869, 0.7247, 0.6639], ["Al", 0.3455, 0.0501, 0.3303], ["O", 0.4609, 0.5443, 0.2589], ["Al", 0.7185, 0.1003, 0.4082], ["O", 0.7305, 0.7033, 0.7366], ["Er", 0.9327, 0.513, 0.6346], ["O", 0.7591, 0.5448, 0.8201], ["O", 0.757, 0.6318, 0.6252], ["O", 0.2613, 0.8862, 0.5355], ["Er", 0.374, 0.6263, 0.8026], ["O", 0.6964, 0.1867, 0.3535], ["Al", 0.6439, 0.709, 0.4963], ["Al", 0.1203, 0.0988, 0.2823], ["O", 0.881, 0.1467, 0.4268], ["O", 0.4698, 0.2638, 0.5841], ["Al", 0.0698, 0.4671, 0.8511], ["O", 0.2879, 0.5202, 0.6028], ["O", 0.4106, 0.4729, 0.7601], ["O", 0.5281, 0.5592, 0.659], ["O", 0.7284, 0.0165, 0.8764], ["O", 0.4985, 0.2848, 0.8083], ["O", 0.3793, 0.6709, 0.7126], ["O", 0.0588, 0.7293, 0.7895], ["O", 0.1507, 0.2431, 0.4297], ["Al", 0.6032, 0.0219, 0.3114], ["O", 0.2416, 0.2719, 0.2619], ["Al", 0.0114, 0.3095, 0.7698], ["Al", 0.9962, 0.6424, 0.3922], ["O", 0.6701, 0.1183, 0.4713], ["O", 0.9891, 0.1226, 0.5176], ["Al", 0.7653, 0.1696, 0.8489], ["Al", 0.0029, 0.7265, 0.7213], ["Al", 0.8545, 0.1553, 0.5011], ["Al", 0.0874, 0.5338, 0.3196], ["Al", 0.4254, 0.8092, 0.668], ["Al", 0.6864, 0.5821, 0.4027], ["O", 0.0405, 0.1773, 0.754], ["O", 0.6104, 0.71, 0.8385], ["Al", 0.6958, 0.5641, 0.6926], ["Al", 0.8401, 0.2443, 0.6685], ["O", 0.9035, 0.7903, 0.84], ["O", 0.5699, 0.574, 0.4503], ["O", 0.0476, 0.088, 0.6605], ["O", 0.6789, 0.7145, 0.3652], ["Al", 0.6465, 0.8787, 0.8346], ["Al", 0.7594, 0.3628, 0.3545], ["O", 0.6598, 0.1414, 0.7896], ["Al", 0.0036, 0.1106, 0.401], ["O", 0.3075, 0.7765, 0.6169], ["Al", 0.2603, 0.6402, 0.5712], ["O", 0.5411, 0.3672, 0.2208], ["O", 0.3921, 0.3991, 0.3585], ["Al", 0.2024, 0.766, 0.4813], ["O", 0.3206, 0.3971, 0.497], ["Al", 0.3554, 0.0839, 0.5556], ["O", 0.6143, 0.8298, 0.4673], ["O", 0.1637, 0.6864, 0.3608], ["Al", 0.1653, 0.1948, 0.7069], ["O", 0.5985, 0.1268, 0.2508], ["O", 0.7333, 0.2946, 0.6361], ["Al", 0.4602, 0.2942, 0.3718], ["Al", 0.5964, 0.5354, 0.235], ["O", 0.113, 0.8615, 0.45], ["O", 0.0145, 0.559, 0.2629], ["O", 0.7138, 0.9413, 0.7686], ["Al", 0.5787, 0.9802, 0.7608], ["Er", 0.8679, 0.9556, 0.7128], ["O", 0.7765, 0.0737, 0.671], ["O", 0.3379, 0.8824, 0.4355], ["O", 0.484, 0.8495, 0.8104], ["O", 0.1432, 0.4756, 0.7868], ["O", 0.854, 0.5632, 0.7114], ["H", 0.618, 0.1003, 0.2165], ["H", 0.0026, 0.9344, 0.2133], ["H", 0.6995, 0.9593, 0.2372], ["H", 0.3133, 0.2771, 0.239], ["H", 0.4415, 0.2062, 0.8293], ["H", 0.1688, 0.0531, 0.8668], ["H", 0.2544, 0.574, 0.9157], ["H", 0.7914, 0.3697, 0.8901]]}, "structure_after_r2scan": {"lattice_angstrom": [[11.424, 0.0, 0.0], [-5.712, 9.894, 0.0], [0.0, 0.0, 24.91]], "sites_fractional": [["W", 0.1177, 0.7204, 0.0586], ["Se", 0.7849, 0.3883, 0.9924], ["Se", 0.7838, 0.3858, 0.1263], ["W", 0.2844, 0.0518, 0.0564], ["Se", 0.9503, 0.7188, 0.9913], ["Se", 0.9527, 0.7216, 0.1261], ["W", 0.1175, 0.2208, 0.0577], ["Se", 0.7847, 0.887, 0.9901], ["Se", 0.7845, 0.8873, 0.1252], ["W", 0.285, 0.553, 0.0585], ["Se", 0.9506, 0.221, 0.9907], ["Se", 0.9511, 0.2188, 0.1255], ["W", 0.4496, 0.8858, 0.0575], ["Se", 0.1163, 0.5524, 0.9927], ["Se", 0.1184, 0.5535, 0.126], ["W", 0.4493, 0.3847, 0.0583], ["Se", 0.1162, 0.0529, 0.9904], ["Se", 0.1194, 0.0538, 0.1236], ["W", 0.6181, 0.7228, 0.0578], ["Se", 0.2847, 0.3866, 0.991], ["Se", 0.2835, 0.3858, 0.1255], ["W", 0.7854, 0.0531, 0.0575], ["Se", 0.451, 0.7202, 0.9906], ["Se", 0.4509, 0.721, 0.1252], ["W", 0.617, 0.2208, 0.0582], ["Se", 0.2831, 0.8842, 0.9899], ["Se", 0.2847, 0.8876, 0.125], ["W", 0.7858, 0.5542, 0.0596], ["Se", 0.4518, 0.2206, 0.9901], ["Se", 0.447, 0.2158, 0.1242], ["W", 0.9497, 0.8856, 0.0579], ["Se", 0.6185, 0.5534, 0.9921], ["Se", 0.6159, 0.5558, 0.1244], ["W", 0.9503, 0.3857, 0.0592], ["Se", 0.6178, 0.0542, 0.991], ["Se", 0.6176, 0.0525, 0.1239], ["Er", 0.3266, 0.4705, 0.4238], ["Er", 0.7283, 0.3495, 0.7767], ["Al", 0.2945, 0.0178, 0.4563], ["Al", 0.9477, 0.8136, 0.4551], ["O", 0.5087, 0.0491, 0.587], ["O", 0.8614, 0.6439, 0.4285], ["O", 0.0177, 0.878, 0.7336], ["O", 0.6454, 0.4033, 0.3881], ["Al", 0.5937, 0.7808, 0.4001], ["Er", 0.6686, 0.2332, 0.5498], ["Al", 0.6486, 0.7027, 0.6223], ["Al", 0.0603, 0.8785, 0.8014], ["O", 0.1904, 0.0151, 0.8325], ["O", 0.2479, 0.5429, 0.878], ["Al", 0.6065, 0.2817, 0.2607], ["O", 0.9876, 0.5352, 0.8712], ["O", 0.7561, 0.4073, 0.2911], ["O", 0.8947, 0.3164, 0.7328], ["O", 0.3235, 0.694, 0.5074], ["O", 0.4836, 0.2155, 0.3117], ["O", 0.955, 0.2814, 0.8382], ["O", 0.7776, 0.6429, 0.2516], ["Er", 0.4683, 0.1375, 0.6604], ["Al", 0.3293, 0.4307, 0.2997], ["Er", 0.0552, 0.0135, 0.5834], ["Al", 0.9729, 0.4938, 0.5156], ["Er", 0.4984, 0.927, 0.5119], ["Al", 0.1821, 0.2233, 0.503], ["Al", 0.3855, 0.5118, 0.6959], ["O", 0.7429, 0.0568, 0.558], ["O", 0.5709, 0.8126, 0.6311], ["O", 0.2065, 0.4654, 0.3254], ["O", 0.2651, 0.0094, 0.6192], ["O", 0.4878, 0.9573, 0.7029], ["O", 0.8914, 0.3181, 0.5159], ["Er", 0.8734, 0.8487, 0.3231], ["Al", 0.7372, 0.6734, 0.8062], ["Al", 0.3468, 0.7943, 0.376], ["Al", 0.448, 0.3265, 0.7538], ["O", 0.0275, 0.8057, 0.5773], ["O", 0.0183, 0.0876, 0.3336], ["O", 0.6358, 0.9429, 0.3757], ["O", 0.2278, 0.0899, 0.5113], ["O", 0.9807, 0.9673, 0.245], ["O", 0.0013, 0.3407, 0.6343], ["Al", 0.8615, 0.6778, 0.5662], ["O", 0.0929, 0.5686, 0.5682], ["O", 0.8485, 0.5176, 0.5513], ["Al", 0.1547, 0.3492, 0.6212], ["O", 0.0611, 0.6048, 0.4622], ["O", 0.4521, 0.102, 0.4944], ["O", 0.2361, 0.3544, 0.6828], ["O", 0.8271, 0.7608, 0.5111], ["O", 0.9417, 0.467, 0.3694], ["O", 0.3269, 0.188, 0.7164], ["O", 0.9422, 0.7002, 0.3344], ["Al", 0.8879, 0.5855, 0.2786], ["O", 0.1996, 0.2529, 0.5795], ["Al", 0.1862, 0.8262, 0.6061], ["O", 0.4178, 0.6892, 0.3882], ["O", 0.3525, 0.1184, 0.3951], ["O", 0.7349, 0.2887, 0.8678], ["O", 0.5974, 0.3764, 0.7144], ["O", 0.427, 0.9389, 0.3292], ["O", 0.5795, 0.632, 0.559], ["O", 0.7033, 0.9501, 0.2803], ["Er", 0.4247, 0.417, 0.5751], ["Al", 0.7237, 0.9663, 0.6154], ["Al", 0.9351, 0.6317, 0.8378], ["O", 0.81, 0.8718, 0.6211], ["O", 0.2128, 0.0098, 0.2942], ["O", 0.9368, 0.926, 0.4117], ["O", 0.0889, 0.7144, 0.6623], ["Al", 0.354, 0.0466, 0.3289], ["O", 0.4676, 0.532, 0.2598], ["Al", 0.7232, 0.095, 0.4114], ["O", 0.736, 0.693, 0.7355], ["Er", 0.9393, 0.5025, 0.6344], ["O", 0.7643, 0.534, 0.8179], ["O", 0.7636, 0.6253, 0.6261], ["O", 0.2682, 0.8786, 0.5366], ["Er", 0.3838, 0.6186, 0.8025], ["O", 0.7038, 0.1837, 0.3566], ["Al", 0.6483, 0.7022, 0.4983], ["Al", 0.1237, 0.0916, 0.283], ["O", 0.8859, 0.139, 0.4295], ["O", 0.4771, 0.2555, 0.5856], ["Al", 0.0796, 0.461, 0.85], ["O", 0.2954, 0.5112, 0.6034], ["O", 0.4189, 0.4633, 0.7611], ["O", 0.5329, 0.547, 0.6595], ["O", 0.732, 0.0086, 0.8759], ["O", 0.5093, 0.2749, 0.8074], ["O", 0.3868, 0.6616, 0.7135], ["O", 0.0635, 0.7214, 0.7881], ["O", 0.1583, 0.2412, 0.4317], ["Al", 0.614, 0.0205, 0.3138], ["O", 0.2419, 0.2658, 0.2627], ["Al", 0.0201, 0.3004, 0.77], ["Al", 0.0057, 0.642, 0.3941], ["O", 0.6748, 0.1112, 0.4746], ["O", 0.9982, 0.1171, 0.5197], ["Al", 0.774, 0.1628, 0.8478], ["Al", 0.0062, 0.7166, 0.72], ["Al", 0.8624, 0.1487, 0.5036], ["Al", 0.0962, 0.5322, 0.3213], ["Al", 0.4318, 0.8001, 0.6688], ["Al", 0.6936, 0.5791, 0.4038], ["O", 0.0457, 0.1654, 0.7543], ["O", 0.6137, 0.6994, 0.8373], ["Al", 0.7017, 0.5526, 0.6924], ["Al", 0.8479, 0.2363, 0.6695], ["O", 0.9065, 0.7797, 0.8387], ["O", 0.5737, 0.5708, 0.4501], ["O", 0.0533, 0.0803, 0.6603], ["O", 0.6882, 0.7134, 0.3669], ["Al", 0.6526, 0.8696, 0.8342], ["Al", 0.7684, 0.3604, 0.3569], ["O", 0.668, 0.134, 0.7884], ["Al", 0.0111, 0.1063, 0.4034], ["O", 0.3134, 0.7681, 0.6182], ["Al", 0.2685, 0.6325, 0.5723], ["O", 0.5684, 0.3711, 0.2166], ["O", 0.3966, 0.3924, 0.3599], ["Al", 0.2106, 0.7585, 0.4823], ["O", 0.3336, 0.3904, 0.4987], ["Al", 0.3618, 0.0768, 0.556], ["O", 0.6195, 0.8247, 0.4701], ["O", 0.1727, 0.6849, 0.3626], ["Al", 0.1713, 0.1843, 0.7073], ["O", 0.6119, 0.1266, 0.2535], ["O", 0.742, 0.2867, 0.6362], ["Al", 0.4674, 0.2893, 0.3718], ["Al", 0.608, 0.5329, 0.2355], ["O", 0.1199, 0.8537, 0.45], ["O", 0.0235, 0.5599, 0.2651], ["O", 0.7221, 0.9324, 0.7684], ["Al", 0.5866, 0.9723, 0.7603], ["Er", 0.8746, 0.9475, 0.7117], ["O", 0.784, 0.0655, 0.6724], ["O", 0.3469, 0.8771, 0.4369], ["O", 0.4903, 0.84, 0.8093], ["O", 0.1541, 0.4661, 0.7864], ["O", 0.8598, 0.551, 0.7102], ["H", 0.6242, 0.0957, 0.2189], ["H", 0.9951, 0.9175, 0.2172], ["H", 0.7391, 0.9751, 0.2446], ["H", 0.3095, 0.2721, 0.2374], ["H", 0.4576, 0.1988, 0.8304], ["H", 0.1707, 0.0535, 0.863], ["H", 0.2682, 0.5847, 0.9129], ["H", 0.8047, 0.3676, 0.886]]}, "definitions": "The barrier for holes is the channel's valence edge less the insulator's, and that for electrons is the insulator's conduction edge less the channel's. By our own rule, the glass's valence edge passes over one filled level for every 20 anions, which in oxides usually puts it 0.2 to 0.7 eV under the highest, and with nitrogen can put it further. Its conduction edge passes over up to as many empty levels that are spread over fewer than ten atoms.", "run_times": ["r²SCAN and HSE06 on the channel in our DFT code, 2 runs (3 to 12 atoms): 24 to 45 s each on 16 vCPUs (AMD EPYC, Intel Xeon).", "melt, quench and vibrations of the glass with PET-MAD, 6 runs (115 atoms): 2,138 to 3,420 s each on 4 vCPUs (AMD EPYC).", "r²SCAN relaxation of the glass in our DFT code, 6 runs (115 atoms): 118 to 234 s each on 16 vCPUs (AMD EPYC, Intel Xeon).", "levels of the glass in our DFT code, once with HSE06 and twice with dielectric-dependent PBE0, 6 runs (115 atoms): 159 to 412 s each on 16 vCPUs (AMD EPYC, Intel Xeon).", "melt and quench of the film with PET-MAD, 16 runs (152 atoms): 2,171 to 4,158 s each on 4 vCPUs (AMD EPYC).", "relaxation of the sheet on the film with PET-MAD and D3, 16 runs (188 atoms): 579 to 1,018 s each on 4 vCPUs (AMD EPYC).", "r²SCAN+rVV10 relaxation of the stack in our DFT code, 16 runs (188 atoms): 88 to 176 s each on 16 vCPUs (AMD EPYC, Intel Xeon)."]}